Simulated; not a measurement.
{"film": "amorphous Ga–Zn oxide (Ga:Zn = 1:2)", "defect": "one H in an oxygen vacancy", "series": "Single H atoms in oxygen vacancies in amorphous Ga–Zn oxide (Ga:Zn = 1:2), from site to site", "method": "Plane-wave PAW DFT in our DFT code, at the one k-point (¼, ¼, ¼) and at the film's own fixed lattice. r²SCAN found the structures, with the middle of a smooth cutoff at 330 eV in the searches and then at 540 eV. HSE06, DD-PBE0 and HISS are single points at those structures, at 510 eV. DD-PBE0 has 1/ε∞ = 0.302 of exact exchange, by the film's calculated ε∞, and HISS is a double range-separated hybrid. An even number of electrons was relaxed without spin, and then tested for a lower magnetic state in r²SCAN, but in the hybrids only at saddles with a narrow gap. \"HSE06, relaxed\" is no single point, but has each structure converged again in HSE06. At each charge DFT relaxed starting structures about the site, and for a full shell that stayed there a learned potential proposed more. The lowest form at the site was taken, which needn't be the lowest in the cell. Where hops were searched, it then settled, step by step, into any lower minimum that it reaches with its electrons kept, either over less than 0.2 eV or, if that minimum is no hop away, by a way no higher than its lowest hop. Values are for the settled form unless they say otherwise. Only forms with the H on metal were searched, and a hydroxyl beside trapped electrons may lie lower. Further electrons count as the defect's if a metal within 4.2 Å of the H has a good share of them, so their trap may be a new bond beside it. Some starts at −1 moved metals or an O by 1 to 3 Å to make room for one, and how fast such a form arises is unknown. The learned potential followed up only the first round of those starts, and only where that gave a new or lower form. A formation energy has the Fermi level at the conduction edge, counts O from ½O₂ and H from ½H₂ at rest, and has Kumagai and Oba's correction for a charge's images. A level (q/q′) is the Fermi level at which those charges tie. Levels are counted from the same method's conduction edge in the perfect cell, with its atoms at rest, so a negative one is in the gap and a positive one in the band. That edge is at Γ, from a 2×2×2 mesh. Electrons that spread over more than a quarter of the atoms are the band's, and give no value. Atoms' shares and charges, lengths and harmonic wavenumbers are r²SCAN's. A free energy adds the ideal gas and three modes for each atom that comes or goes, and no other change in the film's vibrations or edges. To see whether the glass itself had relaxed, each full shell's form was undone, with any missing O put back in the best of up to 25 holes. A form one hop away wasn't, and may include such a gain. It's the end of one of the lowest few hops, and others may end lower. In, Ga and Zn count as bonded to O within 2.65, 2.35 and 2.5 Å, and to H within 2.45, 2.2 and 2.25. A bond to O is broken or made if it passes that by 0.15 Å on both sides. Coordinates are in Å from the O, the vacant site, the H or the middle of two H.", "film's_making": "The film is modelled by 7 cubic, periodic and stoichiometric cells of 156 atoms, with no surface and no hydrogen of their own. A learned potential cooled each from a melt, at 30 K/ps from 1,900 to 700 K, at no pressure. Most compositions were cooled more slowly, but those like this one then tend to crystallise. 1 more of this film's cells was dropped for beginning to crystallise. r²SCAN relaxed the cells to zero pressure, though a cube keeps a shear stress of about 1 GPa, and aged them: it put a vacancy (neutral, and +2) or a proton at each O, or a hydride beside each metal atom, relaxed, undid that and relaxed again, and kept any form that was over 0.04 eV lower with no O–O or metal–metal bond. A wider search can still find lower ones. A sputtered or ALD film isn't made so, and its structure may differ.", "known_errors": "At 34 sites r²SCAN's search was repeated with twice the effort and another seed. Of their 60 forms, 49 kept their energy within 0.05 eV. Seven came out lower, by up to 0.4 eV (about 30% of r²SCAN's gap), and four higher, by up to 0.75. Forms in five compositions were relaxed again in cells eight times as large, in r²SCAN at the lower cutoff and with no new search. Some bare vacancies then gave their electrons to the band, and fell by 0.4 to 1.5 eV (30% of r²SCAN's gap or more), so the small cell can hold forms that a film wouldn't. They were all three neutral ones whose filled level lay within 0.3 eV of the conduction edge, three of 13 from there to 0.7, and seven of nine at +1 within 0.6, but none of 13 deeper forms. With electrons kept at the defect, 39 levels moved by 0.05 eV (root mean square; 4% of that gap), and 81 formation energies by 0.06, but 20 others, in which more than five atoms move over 0.5 Å, by 0.18 (15%). At the same structures, 16 r²SCAN levels differed in VASP by 0.04 eV, and 40 formation energies by 0.07 (root mean squares; 3 and 5% of the gap). From each method's conduction edge, 29 levels lay on average 0.57 eV higher in r²SCAN than in the RPA with G₀W₀'s edge, and 0.40 higher in HSE06 (19 and 14% of G₀W₀'s gap). DD-PBE0's and HISS's differed from the RPA's by 2 and 5% of it (root mean squares), though their gaps are 17% wider. Those tests were made before starts that rearrange the film were added at −1. With about twice the starts, that form's energy then stayed within 0.05 eV at 11 of 16 sites, fell at two, by up to 0.7 eV (about half of r²SCAN's gap), and rose at three, by up to 0.5. In cells eight times as large, 20 forms with two electrons trapped beside one H were relaxed again too. Five of the nine whose filled level lay over r²SCAN's conduction edge or within 0.3 eV of it gave them to the band, but none of 11 deeper ones. With their electrons kept, their levels moved by 0.05 eV (root mean square; 3% of r²SCAN's gap). ", "lab_check": "We found no measured thermodynamic level or formation energy of this defect in an amorphous film, so those and their trends with composition are unchecked. In crystalline ZnO, r²SCAN makes H on an O site a shallow donor, as is observed. Five of hydrogen's harmonic wavenumbers in crystalline ZnO and In₂O₃ were 5.3% from measured ones in r²SCAN (root mean square, with the stretches' anharmonicity taken out), which just misses our bar of 5%. This defect's two were 8% low and 5% high. HSE06's gap of amorphous InGaZnO₄ is 21% under measured ones, and DD-PBE0's and HISS's are 8 to 9% over.", "cell": {"atoms": "Ga24 Zn48 O84", "side_Å": 12.54, "film's_density_g/cm³": 5.14}, "site": "cell 6, site 126 (GaZn3), an O that was chosen at random, apart from its cell's others", "that_O_in_the_perfect_film": {"its_metals_(and_how_many_O_each_has)": "Ga at 1.85 Å (4 O), Zn at 1.97 Å (4 O), Zn at 2.02 Å (4 O), Zn at 2.12 Å (5 O)", "Bader_charge_e": -1.29, "electron's_potential_energy_over_the_mean_at_O_eV": 0.36, "atoms_within_3.5_Å_xyz": "O 0.00 0.00 0.00; Ga 1.50 0.69 -0.82; Zn 0.71 -1.84 0.04; Zn -1.69 0.65 -0.88; Zn -0.57 0.94 1.81; O 2.51 -0.71 -0.01; O -0.61 1.99 -1.84; O -2.30 1.42 0.78; O 1.04 0.22 2.65; O -2.28 -1.12 -1.35; O 1.76 0.27 -2.63; O 2.20 2.32 -0.35; O 1.05 -2.66 -1.71; Zn 2.80 -0.19 1.86; O 0.76 -3.06 1.52"}, "cell's_gap_eV": {"r²SCAN": 1.54, "HSE06": 2.76, "DD-PBE0": 3.98, "HISS": 3.66, "HSE06, relaxed": 2.77}, "calculated_static_permittivity_in_the_correction": 10.6, "charges": [{"charge": "+1", "starting_structures": "28", "hydrogen_is": "H on metal", "hydrogen": [{"nearest_O_Å": 2.555, "its_metals": "Ga at 1.58 Å (3 O), Zn at 2.12 Å (3 O)", "Bader_charge_e": -0.44}], "from_the_chosen_site_Å": 0.27, "film's_change": {"furthest_move": "Zn by 0.62 Å", "move_over_0.5_Å": "1 Zn"}, "atoms_within_3.5_Å_xyz": "H 0.00 0.00 0.00; Ga 1.39 0.40 -0.64; Zn -1.87 0.59 -0.81; Zn -0.66 0.84 2.16; O 2.32 -1.05 0.20; O -0.66 1.81 -1.68; O -2.23 1.18 0.98; O -2.18 -1.28 -1.08; Zn 1.02 -2.57 0.16; O 0.94 -0.01 2.76; O 2.14 2.01 -0.14; O 1.74 0.04 -2.43; Zn 0.05 0.95 -3.23; Zn 2.75 -0.40 2.04; O 1.00 -2.89 -1.67", "H's_wavenumbers_cm⁻¹": [1799, 861, 538], "formation_energy_eV": {"r²SCAN": 3.21, "HSE06": 3.36, "DD-PBE0": 3.9, "HISS": 3.94, "HSE06, relaxed": 3.37}, "of_which_the_images'_correction_in_r²SCAN_eV": 0.14, "to_add_for_a_free_energy_eV": {"for its H, against 0.05 bar of H₂": {"100 °C": 0.31, "250 °C": 0.43}, "note": "Those two gases can't be in equilibrium together. In H₂, water sets a far lower potential for O, which wasn't calculated."}}, {"charge": "0", "starting_structures": "11, of which 6 gave electrons to the conduction band", "hydrogen_is": "H on metal", "hydrogen": [{"nearest_O_Å": 2.589, "its_metals": "Zn at 1.67 Å (3 O), Zn at 1.68 Å (3 O)", "Bader_charge_e": -0.41}], "trapped_electrons": {"of_the_highest_filled_level": "Ga with 3 O has 32% (and gains 0.49 e), Zn with 3 O has 6% (and gains 0.08 e)", "closest_of_those_metals": "Ga–Zn at 3.08 Å, against 3.20 in the perfect film"}, "from_the_chosen_site_Å": 2.15, "film's_change": {"furthest_move": "Zn by 0.92 Å", "move_over_0.5_Å": "4 Zn and 2 O", "bonds_broken": "4 Zn–O", "bonds_made": "3 Zn–O"}, "trapped_electrons'_Kohn–Sham_level_eV": {"r²SCAN": -0.27, "HSE06": -0.83, "DD-PBE0": -1.87, "HISS": -1.33, "HSE06, relaxed": -0.95}, "formation_energy_eV": {"r²SCAN": 3.79, "HSE06": 3.75, "DD-PBE0": 3.86, "HISS": 4.16, "HSE06, relaxed": 3.75}}, {"charge": "−1", "starting_structures": "62, of which 29 gave electrons to the conduction band, 2 went to another place or bonding and 2 trapped their charge elsewhere in the film", "hydrogen_is": "H on metal", "hydrogen": [{"nearest_O_Å": 2.604, "its_metals": "Zn at 1.63 Å (3 O), Zn at 1.90 Å (3 O)", "Bader_charge_e": -0.47}], "trapped_electrons": {"of_the_highest_filled_level": "Ga with 2 O has 19% (and gains 0.87 e), Zn with 3 O has 11% (and gains 0.31 e)", "closest_of_those_metals": "Ga–Zn at 2.57 Å, against 3.32 in the perfect film"}, "from_the_chosen_site_Å": 0.56, "film's_change": {"furthest_move": "O by 1.84 Å", "move_over_0.5_Å": "3 O, 5 Zn and 1 Ga", "bonds_broken": "1 Ga–O and 6 Zn–O", "bonds_made": "7 Zn–O"}, "atoms_within_3.5_Å_xyz": "H 0.00 0.00 0.00; Zn 0.96 -1.30 -0.23; Zn -1.31 0.95 -1.00; Zn -0.31 1.39 1.81; O -1.96 -0.78 -1.53; O -1.91 1.74 0.65; O 2.70 -0.26 -0.19; O 1.30 0.57 2.46; Ga 2.26 1.50 -0.85; O -0.35 2.33 -1.98; O 1.08 -2.65 1.22; O 1.37 -2.19 -1.92; Zn 1.14 -1.37 2.90", "H's_wavenumbers_cm⁻¹": [1552, 780, 483], "trapped_electrons'_Kohn–Sham_level_eV": {"r²SCAN": -1.08, "HSE06": -1.92, "DD-PBE0": -3.01, "HISS": -2.55, "HSE06, relaxed": -1.91}, "formation_energy_eV": {"r²SCAN": 4.03, "HSE06": 3.58, "DD-PBE0": 3.17, "HISS": 3.59, "HSE06, relaxed": 3.56}, "of_which_the_images'_correction_in_r²SCAN_eV": 0.11, "to_add_for_a_free_energy_eV": {"note": "Those two gases can't be in equilibrium together. In H₂, water sets a far lower potential for O, which wasn't calculated."}}], "level_(+1/−1)_from_the_conduction_edge_eV": {"r²SCAN": 0.41, "HSE06": 0.11, "DD-PBE0": -0.37, "HISS": -0.17, "HSE06, relaxed": 0.09}, "stable_charge_at_the_conduction_edge,_before_any_hop": {"r²SCAN": "+1", "HSE06": "+1", "DD-PBE0": "−1", "HISS": "−1", "HSE06, relaxed": "+1"}, "those_methods_agree_on_it": false, "formation_energy_of_this_site's_vacancy_with_no_H,_before_any_settling_elsewhere,_by_charge_eV": {"+2": {"r²SCAN": 3.82, "HSE06": 4.27, "DD-PBE0": 5.43, "HISS": 5.49, "HSE06, relaxed": 4.29}, "0": {"r²SCAN": 3.82, "HSE06": 3.65, "DD-PBE0": 3.76, "HISS": 4.07, "HSE06, relaxed": 3.64}}, "energy_of_filling_it_from_H₂,_for_each_H,_with_electrons_at_the_conduction_edge_eV": {"from charge 0 to +1": {"r²SCAN": -0.61, "HSE06": -0.29, "DD-PBE0": 0.15, "HISS": -0.13, "HSE06, relaxed": -0.27}, "from charge +2 to +1": {"r²SCAN": -0.61, "HSE06": -0.91, "DD-PBE0": -1.53, "HISS": -1.56, "HSE06, relaxed": -0.92}}, "repeats": [{"method": "r²SCAN in VASP 6.6.1, with its usual PAW potentials (In_d, Ga_d, Zn, O and H), at 600 eV and at the same k-point and structures. Where a filled level lies within 0.5 eV of the conduction edge, the lower of a singlet and a triplet is taken. A charged cell's PBEsol start warns of BRMIX, as it begins from neutral atoms. The gases, the alignment, the gap and the edge are VASP's own, the last two from a run at Γ alone.", "cell's_gap_eV": 1.51, "formation_energy_by_charge_eV": {"+1": 3.26, "−1": 4.02}, "level_(+1/−1)_from_the_conduction_edge_eV": 0.38}], "notes": ["At charge 0, in r²SCAN, the highest filled level lies over the conduction edge or within 0.6 eV of it, so in a larger cell the band may take its electrons.", "At charge −1, the film doesn't go back once the defect is undone, but in r²SCAN stays 0.66 eV over where it began."], "note_on_the_runs": "A run of rough relaxations has up to four, with the time of all and the steps of the longest.", "run_times": ["rough r²SCAN relaxations of a search, in our DFT code, 45 runs (156 atoms): 58 to 1,614 s each on 4 vCPUs (AMD EPYC, Intel Xeon).", "relaxations with a learned potential, and not DFT, 2 runs (156 atoms): 5 s each on one shared H100.", "r²SCAN relaxation and single point, in our DFT code, 5 runs (156 atoms): 201 to 567 s each on 8 vCPUs (Intel Xeon).", "single points in HSE06, DD-PBE0, HISS, with the search for lower states, in our DFT code, 4 runs (156 atoms): 37 to 112 s each on one H100.", "HSE06 relaxation and single point, in our DFT code, 4 runs (156 atoms): 24 to 58 s each on one H100.", "r²SCAN force constants by finite differences, in our DFT code, 3 runs (156 atoms): 153 to 537 s each on 8 vCPUs (AMD EPYC, Intel Xeon).", "the molecule O₂ in each method, in our DFT code (2 atoms): 43 s on one H200.", "the molecule H₂ in each method, in our DFT code (2 atoms): 42 s on one H200.", "single points in r²SCAN, HSE06, DD-PBE0, HISS, with the search for lower states, in our DFT code (156 atoms): 105 s on one H100.", "single points in HSE06, with the search for lower states, in our DFT code (156 atoms): 33 s on one H100."]}